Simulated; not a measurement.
{"film": "amorphous In–Ga–Zn oxide (In:Ga:Zn = 2:3:1)", "defect": "an oxygen vacancy", "series": "Oxygen vacancies in amorphous In–Ga–Zn oxide (In:Ga:Zn = 2:3:1), from site to site", "method": "Plane-wave PAW DFT in our DFT code, at the one k-point (¼, ¼, ¼) and at the film's own fixed lattice. r²SCAN found the structures, with the middle of a smooth cutoff at 330 eV in the searches and then at 540 eV. HSE06, DD-PBE0 and HISS are single points at those structures, at 510 eV. DD-PBE0 has 1/ε∞ = 0.282 of exact exchange, by the film's calculated ε∞, and HISS is a double range-separated hybrid. An even number of electrons was relaxed without spin, and then tested for a lower magnetic state in r²SCAN, but in the hybrids only at saddles with a narrow gap. \"HSE06, relaxed\" is no single point, but has each structure converged again in HSE06. At each charge DFT relaxed starting structures about the site, and for a full shell that stayed there a learned potential proposed more. The lowest form at the site was taken, which needn't be the lowest in the cell. Where hops were searched, it then settled, step by step, into any lower minimum that it reaches with its electrons kept, either over less than 0.2 eV or, if that minimum is no hop away, by a way no higher than its lowest hop. Values are for the settled form unless they say otherwise. A vacancy lies at that O site of the perfect film which is left over when all O are matched to those by the least movement, so it can move while trapped electrons stay on some of the same metals. An ionised one often settles at another site, and its main level then includes that move. Annealing, which wasn't done, would let an ionised one find lower sites and the glass close up further about it, and so raise its levels. A formation energy has the Fermi level at the conduction edge, counts O from ½O₂ and H from ½H₂ at rest, and has Kumagai and Oba's correction for a charge's images. A level (q/q′) is the Fermi level at which those charges tie. Levels are counted from the same method's conduction edge in the perfect cell, with its atoms at rest, so a negative one is in the gap and a positive one in the band. That edge is at Γ, from a 2×2×2 mesh. Electrons that spread over more than a quarter of the atoms are the band's, and give no value. Atoms' shares and charges, lengths and harmonic wavenumbers are r²SCAN's. A free energy adds the ideal gas and three modes for each atom that comes or goes, and no other change in the film's vibrations or edges. To see whether the glass itself had relaxed, each full shell's form was undone, with any missing O put back in the best of up to 25 holes. A form one hop away wasn't, and may include such a gain. It's the end of one of the lowest few hops, and others may end lower. In, Ga and Zn count as bonded to O within 2.65, 2.35 and 2.5 Å, and to H within 2.45, 2.2 and 2.25. A bond to O is broken or made if it passes that by 0.15 Å on both sides. Coordinates are in Å from the O, the vacant site, the H or the middle of two H.", "film's_making": "The film is modelled by 8 cubic, periodic and stoichiometric cells of 174 atoms, with no surface and no hydrogen of their own. A learned potential cooled each from a melt, at 10 K/ps from 1,900 to 700 K, at no pressure. r²SCAN relaxed the cells to zero pressure, though a cube keeps a shear stress of about 1 GPa, and aged them: it put a vacancy (neutral, and +2) or a proton at each O, or a hydride beside each metal atom, relaxed, undid that and relaxed again, and kept any form that was over 0.04 eV lower with no O–O or metal–metal bond. A wider search can still find lower ones. A sputtered or ALD film isn't made so, and its structure may differ.", "known_errors": "At 34 sites r²SCAN's search was repeated with twice the effort and another seed. Of their 60 forms, 49 kept their energy within 0.05 eV. Seven came out lower, by up to 0.4 eV (about 30% of r²SCAN's gap), and four higher, by up to 0.75. Forms in five compositions were relaxed again in cells eight times as large, in r²SCAN at the lower cutoff and with no new search. Some bare vacancies then gave their electrons to the band, and fell by 0.4 to 1.5 eV (30% of r²SCAN's gap or more), so the small cell can hold forms that a film wouldn't. They were all three neutral ones whose filled level lay within 0.3 eV of the conduction edge, three of 13 from there to 0.7, and seven of nine at +1 within 0.6, but none of 13 deeper forms. With electrons kept at the defect, 39 levels moved by 0.05 eV (root mean square; 4% of that gap), and 81 formation energies by 0.06, but 20 others, in which more than five atoms move over 0.5 Å, by 0.18 (15%). At the same structures, 16 r²SCAN levels differed in VASP by 0.04 eV, and 40 formation energies by 0.07 (root mean squares; 3 and 5% of the gap). From each method's conduction edge, 29 levels lay on average 0.57 eV higher in r²SCAN than in the RPA with G₀W₀'s edge, and 0.40 higher in HSE06 (19 and 14% of G₀W₀'s gap). DD-PBE0's and HISS's differed from the RPA's by 2 and 5% of it (root mean squares), though their gaps are 17% wider. Where the ionised vacancy barely stays at its site, how far it settles depends on the search. ", "lab_check": "We found no measured thermodynamic level or formation energy of this defect in an amorphous film, so those and their trends with composition are unchecked. In crystalline ZnO, each method makes the vacancy deep, with no stable +1 charge, as is observed. Its filled level's depth there was 32% (1.0 eV) less than its absorption peak's energy in HSE06, which misses our bar of 0.8 eV, and 9 to 11% less in DD-PBE0 and HISS. With no bar set, 53 neutral vacancies' filled levels in amorphous InGaZnO₄ were compared with the mean optical depths of states in two sorts of transistor, which were put down to vacancies only by comparison with DFT. On average HSE06's were 17 and 31% too shallow, DD-PBE0's 36 and 13% too deep, and HISS's within 15%. HSE06's gap of amorphous InGaZnO₄ is 21% under measured ones, and DD-PBE0's and HISS's are 8 to 9% over.", "cell": {"atoms": "In24 Ga36 Zn12 O102", "side_Å": 13.04, "film's_density_g/cm³": 5.81}, "site": "cell 4, site 146 (In2Ga2), an O that was chosen at random, apart from its cell's others", "that_O_in_the_perfect_film": {"its_metals_(and_how_many_O_each_has)": "Ga at 1.86 Å (4 O), Ga at 2.06 Å (6 O), In at 2.20 Å (5 O), In at 2.23 Å (5 O)", "Bader_charge_e": -1.3, "electron's_potential_energy_over_the_mean_at_O_eV": -0.7, "atoms_within_3.5_Å_xyz": "O 0.00 0.00 0.00; Ga 1.64 0.04 -0.88; Ga -1.83 0.57 -0.76; In -0.72 -1.93 0.76; In -0.01 1.46 1.68; O 2.58 -0.14 0.69; O -2.04 1.27 1.20; O -2.46 -1.25 -0.31; O -1.33 -0.28 -2.47; O -1.25 2.31 -1.32; O 2.00 -1.55 -1.79; O 0.41 0.06 3.20; O 2.37 1.67 -1.40; O 0.97 -2.84 1.57; O 0.94 3.15 1.01; O -1.93 -1.52 2.41"}, "cell's_gap_eV": {"r²SCAN": 1.7, "HSE06": 2.83, "DD-PBE0": 3.84, "HISS": 3.78, "HSE06, relaxed": 2.9}, "calculated_static_permittivity_in_the_correction": 12.9, "charges": [{"charge": "+2", "starting_structures": "29, of which 13 went to another place or bonding", "has_settled_at_another_O_site": {"its_metals_(and_how_many_O_each_has)": "Ga at 1.94 Å (6 O), Ga at 2.00 Å (5 O), In at 2.10 Å (5 O), In at 2.33 Å (5 O)", "Bader_charge_e": -1.3, "electron's_potential_energy_over_the_mean_at_O_eV": -0.03}, "from_the_chosen_site_Å": 5.42, "film's_change": {"furthest_move": "O by 2.88 Å", "move_over_0.5_Å": "11 O, 2 Zn and 2 In", "bonds_broken": "3 In–O, 3 Ga–O and 3 Zn–O", "bonds_made": "6 In–O, 5 Ga–O and 2 Zn–O"}, "atoms_within_3.5_Å_xyz": "O 0.62 -0.97 0.82; O -1.15 0.33 -1.00; Ga -1.24 -1.23 0.36; Ga 2.02 -1.01 -0.34; In 0.40 0.80 2.12; O 1.64 0.05 -1.89; O -1.49 -0.28 2.02; O 0.98 2.26 0.69; In -0.83 2.45 -0.38; In -0.30 -0.62 -2.68; O -0.81 -2.36 -1.51; Zn -3.10 0.51 -0.96; Ga 2.04 1.86 -1.95; O -2.76 2.00 0.27; O 0.41 2.78 -1.96; O 3.38 -0.28 0.64; O -3.15 -1.40 -0.27", "of_which_the_images'_correction_in_r²SCAN_eV": 0.35}, {"charge": "+1", "starting_structures": "5, of which 2 gave electrons to the conduction band", "trapped_electrons": {"of_the_highest_filled_level": "Ga with 3 O has 29% (and gains 0.50 e)"}, "film's_change": {"furthest_move": "O by 0.58 Å", "move_over_0.5_Å": "1 O", "bonds_made": "1 In–O"}, "trapped_electrons'_Kohn–Sham_level_eV": {"r²SCAN": -0.82, "HSE06": -1.35, "DD-PBE0": -2.24, "HISS": -1.88, "HSE06, relaxed": -1.39}, "of_which_the_images'_correction_in_r²SCAN_eV": 0.12}, {"charge": "0", "starting_structures": "35, of which 3 gave electrons to the conduction band", "trapped_electrons": {"of_the_highest_filled_level": "Ga with 3 O has 20% (and gains 0.74 e), In with 4 O has 11% (and gains 0.33 e), In with 4 O has 5% (and gains 0.17 e)", "closest_of_those_metals": "Ga–In at 3.07 Å, against 3.48 in the perfect film"}, "film's_change": {"furthest_move": "Ga by 0.27 Å"}, "atoms_within_3.5_Å_xyz": "Ga 1.40 0.00 -0.76; In -0.61 -1.82 0.69; In 0.12 1.41 1.67; Ga -1.95 0.63 -0.80; O -1.91 1.24 1.12; O 2.46 -0.09 0.78; O -2.42 -1.20 -0.32; O -1.31 -0.24 -2.44; O -1.27 2.32 -1.35; O 1.99 -1.53 -1.76; O 2.35 1.61 -1.35; O 0.45 0.03 3.22; O -1.86 -1.50 2.36; O 1.00 -2.88 1.56; O 0.91 3.17 0.99", "trapped_electrons'_Kohn–Sham_level_eV": {"r²SCAN": -1.13, "HSE06": -1.76, "DD-PBE0": -2.66, "HISS": -2.31, "HSE06, relaxed": -1.8}, "a_lower_form_one_hop_away": {"hop": "the vacancy moves", "barrier_in_r²SCAN_eV": 1.02}}], "notes": ["At charge +2, it settled further once its search was pooled with another in this cell.", "In DD-PBE0 and HISS, the other charge is the stable one after that hop."], "note_on_the_runs": "A run of rough relaxations has up to four, with the time of all and the steps of the longest.", "run_times": ["rough r²SCAN relaxations of a search, in our DFT code, 25 runs (173 to 174 atoms): 48 to 590 s each on 8 vCPUs (AMD EPYC).", "relaxations with a learned potential, and not DFT, 2 runs (173 atoms): 6 s each on one shared H100.", "rough r²SCAN relaxations of a search, in our DFT code, 26 runs (173 to 174 atoms): 138 to 2,672 s each on 4 vCPUs (AMD EPYC, AMD EPYC 9755, Intel Xeon).", "r²SCAN relaxation and single point, in our DFT code, 5 runs (173 to 174 atoms): 361 to 863 s each on 8 vCPUs (AMD EPYC, Intel Xeon).", "single points in HSE06, DD-PBE0, HISS, with the search for lower states, in our DFT code, 4 runs (173 atoms): 42 to 112 s each on one H100.", "HSE06 relaxation and single point, in our DFT code, 4 runs (173 atoms): 25 to 52 s each on one H100.", "the molecule O₂ in each method, in our DFT code (2 atoms): 42 s on one H200.", "r²SCAN force constants by finite differences, in our DFT code (174 atoms): 247 s on 8 vCPUs (Intel Xeon).", "rough r²SCAN relaxations of a search, in our DFT code (174 atoms): 9 s on one H200.", "r²SCAN relaxation and single point, in our DFT code (174 atoms): 19 s on one H200.", "single points in HSE06, DD-PBE0, HISS, with the search for lower states, in our DFT code (174 atoms): 41 s on one H200.", "HSE06 relaxation and single point, in our DFT code (174 atoms): 30 s on one H200.", "single points in r²SCAN, HSE06, DD-PBE0, HISS, with the search for lower states, in our DFT code (174 atoms): 136 s on one H200.", "single points in HSE06, with the search for lower states, in our DFT code (174 atoms): 39 s on one H200."]}